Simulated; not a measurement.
{"material": "amorphous Zr₀.₈Hf₀.₂O₂ on InAs", "family": "amorphous insulators on silicon, germanium and other cubic channels", "design": {"channel": "InAs", "host": "Zr", "guest": "Hf", "share": 0.2, "nitrogen": 0}, "what": "one periodic stack of amorphous Zr₀.₈Hf₀.₂O₂ and InAs(001), with two interfaces", "formula": "Hf10In48Zr40As40O112", "method": "A stack is periodic, with two abrupt interfaces on InAs(001), and has no native oxide, interlayer, hydrogen or fixed charge. Both of the channel's faces end in In. The insulator has just enough extra anions to take the electrons of the faces' cut bonds. The insulator was melted and quenched between the faces by the learned potential PET-MAD, with every mass set to 25 u, under restraints that keep the channel whole, its back bonds free of anions, the anions apart and the film unpolarised. Then r²SCAN relaxed it for up to about eight steps at one k-point, with the channel's inner planes held, and lined up the two sides by the potentials at their atoms. The insulator's edges are medians over 6 cells of the glass alone, which PET-MAD quenched and r²SCAN relaxed. They are from PBE0 with 1/ε∞ of exact exchange, in one snapshot of PET-MAD's zero-point and 300 K vibrations. The channel's edges are HSE06's at r²SCAN's lattice, with the valence edge raised as spin–orbit coupling raises r²SCAN's. The code is our DFT code, but for the channel's lattice and spin–orbit shift and the glass's ε∞, which are VASP's.", "check_against_measurements": {"summary": "This method failed its check, against internal photoemission from one group on 12 channels and photoemission from seven groups on silicon. Between channels, a change in the insulator's conduction edge over the channel's valence edge was 0.68 eV off (root mean square), where 0.5 was allowed and predicting no change gives 0.70. A change of insulator was 0.69 eV off for electrons, against 0.64, and 0.87 for holes, against 0.92. Without silica, both were about twice as far off as predicting no change. Against internal photoemission, the conduction edges of insulators other than silica lay 0.5 eV too low on silicon, on average, and 0.5 eV too high on germanium. Barriers for holes were 0.7 eV too high on average, and Al₂O₃'s and HfO₂'s on silicon 0.9 to 2.3 eV too high. Nine of the alloy channels weren't compared, SiGe among them. The channel's gap, which the barrier for electrons subtracts, is unchecked, as are the density, the permittivity and the bonds.", "properties": {}}, "caveats": ["The potential feels no long-range field, and it sets where the ions near the interface end up, and so the interface's dipole. Melting eight pairs again in r²SCAN moved their mean barriers by up to 0.7 eV, and the standard errors leave that out.", "A stack has a gap if r²SCAN gives it over 0.3 eV at its one k-point. The others are averaged in, and the mean is unsound if they are the majority.", "By our own rule, a cell is partly crystallised if its cations' strongest Bragg peak is over half a perfect crystal's. Glassy ones have 0.15 to 0.4 of it, and some lie between.", "The hybrid's gaps of these glasses can miss those of real films by about 2 eV either way. Silica's is 9.9 eV against a measured 8.9 (Afanas'ev and Stesmans, 2000)."], "this_stack": {"electron_barrier_ev": 2.733, "hole_barrier_ev": 2.556, "r2scan_gap_at_one_k_point_ev": 1.24}, "mean_of_all_stacks": {"electron_barrier_ev": 2.753, "hole_barrier_ev": 2.535, "percent_with_a_gap": 100.0}, "partly_crystallised": false, "strongest_bragg_peak_of_the_cations": 0.214, "mean_atom_of_the_channel_faces": {"bonds_to_insulator_anions": 2.562, "bonds_to_insulator_cations": 0.25, "bonds_along_the_face": 0.0, "share_with_under_four_bonds": 0.0}, "largest_force_left_ev_angstrom": 0.066, "quench_ps": 13.8, "structure_from_learned_potential": {"lattice_angstrom": [[12.219, 0.0, 0.0], [0.0, 12.219, 0.0], [0.0, 0.0, 31.692]], "sites_fractional": [["In", 0.0154, 0.0171, 0.4952], ["In", 0.2506, 0.2502, 0.4806], ["In", 0.9748, 0.488, 0.4746], ["In", 0.2483, 0.7289, 0.4791], ["In", 0.5083, 0.0356, 0.492], ["In", 0.7697, 0.2269, 0.5005], ["In", 0.5141, 0.5205, 0.4691], ["In", 0.7353, 0.747, 0.4787], ["As", 0.1268, 0.3798, 0.4348], ["As", 0.3843, 0.1327, 0.4344], ["As", 0.1261, 0.8786, 0.4417], ["As", 0.3736, 0.6303, 0.4247], ["As", 0.6397, 0.3652, 0.4392], ["As", 0.8864, 0.1272, 0.4395], ["As", 0.6193, 0.8925, 0.4363], ["As", 0.8684, 0.633, 0.4307], ["In", 0.9989, 0.2492, 0.3867], ["In", 0.2514, 0.999, 0.3885], ["In", 0.0061, 0.7592, 0.3868], ["In", 0.249, 0.4991, 0.383], ["In", 0.51, 0.2592, 0.3862], ["In", 0.7566, 0.0064, 0.3885], ["In", 0.5084, 0.762, 0.3847], ["In", 0.7447, 0.4941, 0.3857], ["As", 0.125, 0.125, 0.3374], ["As", 0.375, 0.375, 0.3374], ["As", 0.125, 0.625, 0.3374], ["As", 0.375, 0.875, 0.3374], ["As", 0.625, 0.125, 0.3374], ["As", 0.875, 0.375, 0.3374], ["As", 0.625, 0.625, 0.3374], ["As", 0.875, 0.875, 0.3374], ["In", 0.0, 0.0, 0.2892], ["In", 0.25, 0.25, 0.2892], ["In", 0.0, 0.5, 0.2892], ["In", 0.25, 0.75, 0.2892], ["In", 0.5, 0.0, 0.2892], ["In", 0.75, 0.25, 0.2892], ["In", 0.5, 0.5, 0.2892], ["In", 0.75, 0.75, 0.2892], ["As", 0.125, 0.375, 0.241], ["As", 0.375, 0.125, 0.241], ["As", 0.125, 0.875, 0.241], ["As", 0.375, 0.625, 0.241], ["As", 0.625, 0.375, 0.241], ["As", 0.875, 0.125, 0.241], ["As", 0.625, 0.875, 0.241], ["As", 0.875, 0.625, 0.241], ["In", 0.0, 0.25, 0.1928], ["In", 0.25, 0.0, 0.1928], ["In", 0.0, 0.75, 0.1928], ["In", 0.25, 0.5, 0.1928], ["In", 0.5, 0.25, 0.1928], ["In", 0.75, 0.0, 0.1928], ["In", 0.5, 0.75, 0.1928], ["In", 0.75, 0.5, 0.1928], ["As", 0.125, 0.125, 0.1446], ["As", 0.375, 0.375, 0.1446], ["As", 0.125, 0.625, 0.1446], ["As", 0.375, 0.875, 0.1446], ["As", 0.625, 0.125, 0.1446], ["As", 0.875, 0.375, 0.1446], ["As", 0.625, 0.625, 0.1446], ["As", 0.875, 0.875, 0.1446], ["In", 0.0014, 0.0019, 0.0986], ["In", 0.2507, 0.2486, 0.0967], ["In", 0.0007, 0.5042, 0.0954], ["In", 0.2684, 0.7328, 0.0965], ["In", 0.5, 0.998, 0.0964], ["In", 0.751, 0.2548, 0.095], ["In", 0.5008, 0.5017, 0.0975], ["In", 0.7548, 0.7448, 0.0954], ["As", 0.1369, 0.3859, 0.0478], ["As", 0.3889, 0.1354, 0.0493], ["As", 0.1416, 0.8772, 0.0554], ["As", 0.4091, 0.6375, 0.0446], ["As", 0.6507, 0.4115, 0.051], ["As", 0.9007, 0.1426, 0.0501], ["As", 0.6345, 0.8733, 0.0461], ["As", 0.8851, 0.6369, 0.041], ["In", 0.9792, 0.3154, 0.9987], ["In", 0.2477, 0.0141, 0.0089], ["In", 0.0104, 0.7865, 0.0028], ["In", 0.3029, 0.483, 0.0058], ["In", 0.5347, 0.2707, 0.0114], ["In", 0.754, 0.0265, 0.0115], ["In", 0.5782, 0.7578, 0.9795], ["In", 0.7707, 0.5277, 0.9822], ["O", 0.5582, 0.3175, 0.789], ["O", 0.2799, 0.4289, 0.8296], ["O", 0.2554, 0.5203, 0.5925], ["O", 0.5008, 0.3782, 0.598], ["O", 0.7968, 0.7762, 0.7546], ["O", 0.017, 0.2949, 0.8637], ["O", 0.5477, 0.5999, 0.6732], ["O", 0.9305, 0.7236, 0.8635], ["O", 0.392, 0.3505, 0.982], ["O", 0.9548, 0.5572, 0.5347], ["O", 0.035, 0.6422, 0.7864], ["Zr", 0.2589, 0.1028, 0.9138], ["Zr", 0.3947, 0.6592, 0.7632], ["O", 0.8493, 0.5459, 0.9167], ["O", 0.7055, 0.5639, 0.5743], ["Hf", 0.4319, 0.3127, 0.9214], ["Zr", 0.6908, 0.4187, 0.7049], ["Hf", 0.7806, 0.7054, 0.6021], ["Zr", 0.4526, 0.4238, 0.8273], ["Zr", 0.6289, 0.2658, 0.608], ["Zr", 0.4666, 0.7577, 0.6555], ["O", 0.7274, 0.2701, 0.7281], ["Zr", 0.1732, 0.2581, 0.6608], ["Zr", 0.9955, 0.0785, 0.9333], ["O", 0.1577, 0.1217, 0.5076], ["Zr", 0.5761, 0.5375, 0.6142], ["O", 0.7298, 0.9343, 0.612], ["Zr", 0.7159, 0.9734, 0.8986], ["O", 0.8446, 0.127, 0.5548], ["Zr", 0.4351, 0.8978, 0.913], ["Zr", 0.3956, 0.4008, 0.7193], ["O", 0.5958, 0.9071, 0.9379], ["O", 0.5868, 0.304, 0.9443], ["O", 0.9719, 0.2367, 0.7398], ["O", 0.9394, 0.9918, 0.8819], ["O", 0.0471, 0.5088, 0.8714], ["O", 0.4674, 0.5008, 0.7662], ["Hf", 0.863, 0.2088, 0.6984], ["O", 0.7373, 0.9218, 0.8367], ["O", 0.0895, 0.4018, 0.7991], ["Zr", 0.2702, 0.1275, 0.7665], ["O", 0.6965, 0.5519, 0.7433], ["O", 0.9866, 0.2457, 0.6571], ["O", 0.9363, 0.7768, 0.5951], ["O", 0.6326, 0.7177, 0.8558], ["O", 0.8754, 0.9288, 0.5162], ["O", 0.2579, 0.6995, 0.7952], ["Zr", 0.2679, 0.8526, 0.8258], ["O", 0.9391, 0.0261, 0.6339], ["O", 0.3929, 0.0793, 0.5446], ["O", 0.6593, 0.0934, 0.514], ["O", 0.0763, 0.5771, 0.636], ["O", 0.1199, 0.2183, 0.5998], ["Hf", 0.7363, 0.2267, 0.9406], ["O", 0.6043, 0.7185, 0.6096], ["O", 0.449, 0.5994, 0.8329], ["O", 0.332, 0.9928, 0.8684], ["O", 0.1177, 0.8695, 0.8594], ["O", 0.622, 0.4551, 0.8418], ["Zr", 0.2958, 0.6918, 0.577], ["O", 0.6855, 0.1409, 0.8866], ["O", 0.069, 0.0267, 0.5688], ["O", 0.778, 0.3313, 0.8914], ["O", 0.795, 0.6219, 0.8235], ["O", 0.3233, 0.6719, 0.6439], ["O", 0.6265, 0.9362, 0.7679], ["O", 0.9426, 0.9052, 0.7966], ["O", 0.8104, 0.828, 0.9147], ["O", 0.5663, 0.0701, 0.7035], ["Hf", 0.2712, 0.0177, 0.6673], ["O", 0.5676, 0.7125, 0.7719], ["Zr", 0.9642, 0.2817, 0.7981], ["Zr", 0.0483, 0.0233, 0.8262], ["O", 0.3759, 0.7515, 0.5237], ["Zr", 0.1843, 0.2938, 0.8454], ["Zr", 0.3633, 0.4152, 0.5639], ["O", 0.7215, 0.7868, 0.5447], ["O", 0.3085, 0.1828, 0.8311], ["O", 0.6762, 0.411, 0.6403], ["O", 0.4236, 0.8118, 0.5954], ["O", 0.3053, 0.5533, 0.7189], ["O", 0.8231, 0.3672, 0.9736], ["Zr", 0.6882, 0.0321, 0.6598], ["O", 0.1139, 0.0978, 0.8825], ["O", 0.7978, 0.0547, 0.7156], ["O", 0.4435, 0.7365, 0.9392], ["O", 0.2588, 0.2758, 0.9051], ["O", 0.8167, 0.343, 0.8082], ["Hf", 0.54, 0.7479, 0.5487], ["O", 0.8875, 0.5622, 0.6092], ["O", 0.3992, 0.4469, 0.5075], ["O", 0.4572, 0.099, 0.7826], ["Hf", 0.9655, 0.436, 0.647], ["O", 0.6631, 0.1616, 0.9948], ["O", 0.5019, 0.2739, 0.8607], ["Zr", 0.9899, 0.8382, 0.9009], ["Zr", 0.6895, 0.7143, 0.7151], ["O", 0.6801, 0.647, 0.9502], ["O", 0.1968, 0.9831, 0.7952], ["O", 0.0401, 0.4418, 0.9512], ["Zr", 0.5792, 0.8485, 0.8179], ["O", 0.1483, 0.1027, 0.9645], ["Hf", 0.4826, 0.9332, 0.73], ["Zr", 0.1187, 0.5725, 0.9242], ["O", 0.0537, 0.7153, 0.9435], ["O", 0.2854, 0.2774, 0.5465], ["O", 0.1701, 0.6534, 0.5321], ["O", 0.7522, 0.1832, 0.6443], ["O", 0.9079, 0.1119, 0.808], ["Hf", 0.4549, 0.1137, 0.8478], ["O", 0.4553, 0.5939, 0.5752], ["O", 0.2749, 0.9801, 0.5998], ["O", 0.8597, 0.3805, 0.5029], ["Zr", 0.7757, 0.6774, 0.8902], ["O", 0.5684, 0.103, 0.614], ["Zr", 0.642, 0.5878, 0.807], ["Zr", 0.039, 0.6484, 0.5798], ["Zr", 0.9302, 0.3949, 0.9038], ["Zr", 0.7938, 0.0037, 0.7829], ["O", 0.1105, 0.4105, 0.6767], ["Zr", 0.9596, 0.1573, 0.5991], ["O", 0.422, 0.8676, 0.7915], ["O", 0.2969, 0.1607, 0.6345], ["O", 0.7063, 0.3156, 0.5583], ["O", 0.2183, 0.6267, 0.8736], ["O", 0.5402, 0.3333, 0.7028], ["O", 0.1885, 0.1451, 0.7057], ["O", 0.9216, 0.3506, 0.5948], ["O", 0.6005, 0.8432, 0.6902], ["Zr", 0.8294, 0.45, 0.5599], ["O", 0.7756, 0.6934, 0.6639], ["O", 0.6864, 0.1421, 0.7973], ["Zr", 0.7475, 0.9742, 0.5484], ["O", 0.4244, 0.1407, 0.9144], ["O", 0.3766, 0.7887, 0.8692], ["O", 0.4098, 0.7744, 0.7169], ["O", 0.333, 0.2814, 0.7504], ["O", 0.2704, 0.5601, 0.9475], ["Zr", 0.9105, 0.7356, 0.7989], ["Zr", 0.6872, 0.2868, 0.8382], ["O", 0.5411, 0.9674, 0.8639], ["Zr", 0.0516, 0.9084, 0.6134], ["O", 0.5904, 0.6559, 0.4987], ["O", 0.5523, 0.9195, 0.5449], ["O", 0.9388, 0.2313, 0.9405], ["O", 0.4248, 0.9367, 0.6597], ["O", 0.4299, 0.4631, 0.8944], ["Zr", 0.1401, 0.5505, 0.819], ["Hf", 0.2283, 0.1197, 0.567], ["O", 0.1512, 0.7722, 0.5966], ["O", 0.322, 0.9645, 0.9518], ["O", 0.1355, 0.9322, 0.6648], ["O", 0.9978, 0.9229, 0.9597], ["Zr", 0.2302, 0.5338, 0.659], ["O", 0.3334, 0.0079, 0.7273], ["O", 0.8068, 0.0577, 0.9465], ["Zr", 0.5815, 0.1933, 0.7501], ["Zr", 0.4466, 0.9856, 0.5922], ["Zr", 0.3768, 0.6253, 0.894], ["O", 0.3102, 0.3843, 0.6626], ["O", 0.119, 0.1785, 0.8012], ["O", 0.855, 0.4035, 0.6901]]}, "structure_after_r2scan": {"lattice_angstrom": [[12.219, 0.0, 0.0], [0.0, 12.219, 0.0], [0.0, 0.0, 31.692]], "sites_fractional": [["In", 0.995, 0.0026, 0.4957], ["In", 0.238, 0.2375, 0.4796], ["In", 0.9631, 0.4759, 0.4733], ["In", 0.2363, 0.7176, 0.4773], ["In", 0.4944, 0.0232, 0.4907], ["In", 0.7561, 0.2121, 0.4989], ["In", 0.503, 0.5123, 0.4696], ["In", 0.7395, 0.7508, 0.4801], ["As", 0.12, 0.3733, 0.4347], ["As", 0.3767, 0.1273, 0.4334], ["As", 0.1178, 0.8731, 0.4418], ["As", 0.3674, 0.624, 0.4239], ["As", 0.6332, 0.3605, 0.4396], ["As", 0.8786, 0.1191, 0.4385], ["As", 0.6125, 0.8848, 0.4361], ["As", 0.8635, 0.6287, 0.431], ["In", 0.9937, 0.2438, 0.3869], ["In", 0.2458, 0.994, 0.3887], ["In", 0.0018, 0.7536, 0.3869], ["In", 0.2432, 0.4929, 0.383], ["In", 0.5052, 0.2555, 0.3866], ["In", 0.7496, 0.9999, 0.3885], ["In", 0.5032, 0.756, 0.385], ["In", 0.7399, 0.4903, 0.3864], ["As", 0.125, 0.125, 0.3374], ["As", 0.375, 0.375, 0.3374], ["As", 0.125, 0.625, 0.3374], ["As", 0.375, 0.875, 0.3374], ["As", 0.625, 0.125, 0.3374], ["As", 0.875, 0.375, 0.3374], ["As", 0.625, 0.625, 0.3374], ["As", 0.875, 0.875, 0.3374], ["In", 0.0, 0.0, 0.2892], ["In", 0.25, 0.25, 0.2892], ["In", 0.0, 0.5, 0.2892], ["In", 0.25, 0.75, 0.2892], ["In", 0.5, 0.0, 0.2892], ["In", 0.75, 0.25, 0.2892], ["In", 0.5, 0.5, 0.2892], ["In", 0.75, 0.75, 0.2892], ["As", 0.125, 0.375, 0.241], ["As", 0.375, 0.125, 0.241], ["As", 0.125, 0.875, 0.241], ["As", 0.375, 0.625, 0.241], ["As", 0.625, 0.375, 0.241], ["As", 0.875, 0.125, 0.241], ["As", 0.625, 0.875, 0.241], ["As", 0.875, 0.625, 0.241], ["In", 0.0, 0.25, 0.1928], ["In", 0.25, 0.0, 0.1928], ["In", 0.0, 0.75, 0.1928], ["In", 0.25, 0.5, 0.1928], ["In", 0.5, 0.25, 0.1928], ["In", 0.75, 0.0, 0.1928], ["In", 0.5, 0.75, 0.1928], ["In", 0.75, 0.5, 0.1928], ["As", 0.125, 0.125, 0.1446], ["As", 0.375, 0.375, 0.1446], ["As", 0.125, 0.625, 0.1446], ["As", 0.375, 0.875, 0.1446], ["As", 0.625, 0.125, 0.1446], ["As", 0.875, 0.375, 0.1446], ["As", 0.625, 0.625, 0.1446], ["As", 0.875, 0.875, 0.1446], ["In", 0.0019, 0.0004, 0.098], ["In", 0.2494, 0.2486, 0.096], ["In", 0.0006, 0.5024, 0.0945], ["In", 0.2666, 0.7343, 0.0959], ["In", 0.4991, 0.9969, 0.0954], ["In", 0.7506, 0.2532, 0.0947], ["In", 0.5001, 0.5031, 0.0964], ["In", 0.7537, 0.744, 0.0949], ["As", 0.1276, 0.377, 0.0459], ["As", 0.3797, 0.1275, 0.0474], ["As", 0.1317, 0.8679, 0.0536], ["As", 0.4008, 0.6328, 0.0421], ["As", 0.643, 0.4027, 0.0492], ["As", 0.8934, 0.135, 0.0486], ["As", 0.6254, 0.8636, 0.045], ["As", 0.8755, 0.6263, 0.04], ["In", 0.967, 0.3012, 0.9964], ["In", 0.2357, 0.0052, 0.0074], ["In", 0.9991, 0.7742, 0.0012], ["In", 0.2919, 0.4746, 0.0045], ["In", 0.5234, 0.2621, 0.0096], ["In", 0.7447, 0.0162, 0.0111], ["In", 0.5598, 0.7416, 0.9793], ["In", 0.7546, 0.5127, 0.9815], ["O", 0.5372, 0.2988, 0.7874], ["O", 0.26, 0.4081, 0.8273], ["O", 0.2376, 0.5044, 0.5897], ["O", 0.4853, 0.3603, 0.5938], ["O", 0.777, 0.7554, 0.753], ["O", 0.996, 0.2761, 0.8621], ["O", 0.5297, 0.5817, 0.6714], ["O", 0.9098, 0.7055, 0.8621], ["O", 0.3789, 0.3418, 0.98], ["O", 0.94, 0.5409, 0.5335], ["O", 0.0143, 0.6227, 0.7849], ["Zr", 0.2397, 0.0848, 0.9119], ["Zr", 0.3741, 0.641, 0.7616], ["O", 0.8306, 0.5294, 0.9152], ["O", 0.6887, 0.543, 0.5727], ["Hf", 0.4138, 0.2952, 0.92], ["Zr", 0.6702, 0.3986, 0.7039], ["Hf", 0.7655, 0.684, 0.6015], ["Zr", 0.4321, 0.4053, 0.8255], ["Zr", 0.6114, 0.2471, 0.606], ["Zr", 0.4498, 0.7401, 0.6536], ["O", 0.7062, 0.2495, 0.7259], ["Zr", 0.1544, 0.2382, 0.6592], ["Zr", 0.9779, 0.0621, 0.9314], ["O", 0.1427, 0.1095, 0.5056], ["Zr", 0.5587, 0.519, 0.6125], ["O", 0.7115, 0.9223, 0.6105], ["Zr", 0.6955, 0.9554, 0.8978], ["O", 0.8348, 0.1029, 0.5505], ["Zr", 0.4152, 0.8789, 0.9118], ["Zr", 0.3745, 0.382, 0.7177], ["O", 0.5755, 0.8895, 0.9368], ["O", 0.5696, 0.2851, 0.9424], ["O", 0.9519, 0.2236, 0.738], ["O", 0.9207, 0.9746, 0.88], ["O", 0.0278, 0.4905, 0.8701], ["O", 0.4462, 0.4818, 0.7644], ["Hf", 0.844, 0.1914, 0.6971], ["O", 0.7162, 0.9046, 0.8355], ["O", 0.0689, 0.3831, 0.7976], ["Zr", 0.2491, 0.1078, 0.7649], ["O", 0.6765, 0.5323, 0.742], ["O", 0.9686, 0.2268, 0.6556], ["O", 0.9209, 0.7573, 0.5936], ["O", 0.6117, 0.7003, 0.8546], ["O", 0.8465, 0.9047, 0.5089], ["O", 0.2374, 0.681, 0.7934], ["Zr", 0.2463, 0.8335, 0.8245], ["O", 0.9248, 0.0073, 0.631], ["O", 0.3762, 0.0595, 0.5422], ["O", 0.6431, 0.0823, 0.5142], ["O", 0.0591, 0.5578, 0.6345], ["O", 0.1017, 0.1976, 0.5978], ["Hf", 0.7215, 0.2099, 0.9393], ["O", 0.588, 0.6975, 0.6079], ["O", 0.43, 0.581, 0.8308], ["O", 0.3119, 0.9737, 0.867], ["O", 0.0964, 0.8495, 0.857], ["O", 0.6019, 0.4359, 0.84], ["Zr", 0.282, 0.6747, 0.5745], ["O", 0.668, 0.1234, 0.8855], ["O", 0.0514, 0.0049, 0.5646], ["O", 0.7592, 0.3147, 0.8897], ["O", 0.7738, 0.6041, 0.8224], ["O", 0.3085, 0.6529, 0.6411], ["O", 0.6065, 0.916, 0.7663], ["O", 0.9208, 0.8867, 0.795], ["O", 0.7909, 0.8114, 0.9132], ["O", 0.5457, 0.0515, 0.7023], ["Hf", 0.2524, 0.9988, 0.6658], ["O", 0.548, 0.6939, 0.7701], ["Zr", 0.9437, 0.2633, 0.797], ["Zr", 0.0277, 0.0043, 0.8243], ["O", 0.3635, 0.7371, 0.5219], ["Zr", 0.1636, 0.2748, 0.8441], ["Zr", 0.3482, 0.4014, 0.5609], ["O", 0.7084, 0.7706, 0.5461], ["O", 0.2875, 0.1628, 0.8294], ["O", 0.654, 0.3908, 0.6393], ["O", 0.4095, 0.7953, 0.5936], ["O", 0.2856, 0.5356, 0.7168], ["O", 0.8101, 0.3539, 0.9707], ["Zr", 0.6689, 0.014, 0.6597], ["O", 0.0951, 0.0796, 0.8806], ["O", 0.7791, 0.0365, 0.714], ["O", 0.4276, 0.7186, 0.9371], ["O", 0.2405, 0.2578, 0.9031], ["O", 0.7947, 0.3219, 0.8059], ["Hf", 0.5277, 0.7319, 0.5467], ["O", 0.8707, 0.5425, 0.6078], ["O", 0.3837, 0.4279, 0.5035], ["O", 0.4365, 0.08, 0.7812], ["Hf", 0.9476, 0.4163, 0.6456], ["O", 0.6538, 0.1521, 0.9949], ["O", 0.482, 0.2547, 0.859], ["Zr", 0.9687, 0.8208, 0.8994], ["Zr", 0.6694, 0.6942, 0.7139], ["O", 0.6633, 0.6324, 0.9493], ["O", 0.1763, 0.9633, 0.793], ["O", 0.0241, 0.4237, 0.9495], ["Zr", 0.5585, 0.83, 0.8166], ["O", 0.1306, 0.0876, 0.9628], ["Hf", 0.4623, 0.9136, 0.7286], ["Zr", 0.1011, 0.5557, 0.9228], ["O", 0.0364, 0.6993, 0.9416], ["O", 0.271, 0.2612, 0.5455], ["O", 0.1571, 0.638, 0.5291], ["O", 0.7361, 0.1637, 0.6419], ["O", 0.8884, 0.093, 0.8056], ["Hf", 0.4336, 0.095, 0.8462], ["O", 0.4396, 0.5743, 0.5716], ["O", 0.2578, 0.9624, 0.5975], ["O", 0.8486, 0.366, 0.5007], ["Zr", 0.7551, 0.6598, 0.8892], ["O", 0.5496, 0.086, 0.6126], ["Zr", 0.6212, 0.5693, 0.8057], ["Zr", 0.0255, 0.6296, 0.5783], ["Zr", 0.9107, 0.3786, 0.9026], ["Zr", 0.773, 0.9853, 0.7817], ["O", 0.0932, 0.3911, 0.6745], ["Zr", 0.9423, 0.1394, 0.5974], ["O", 0.4017, 0.8477, 0.7897], ["O", 0.2781, 0.1414, 0.6327], ["O", 0.6943, 0.2967, 0.557], ["O", 0.2005, 0.6055, 0.8719], ["O", 0.5189, 0.3138, 0.702], ["O", 0.1678, 0.1236, 0.7035], ["O", 0.9071, 0.332, 0.5927], ["O", 0.5827, 0.8252, 0.6883], ["Zr", 0.8149, 0.432, 0.558], ["O", 0.7577, 0.675, 0.663], ["O", 0.6654, 0.1231, 0.7959], ["Zr", 0.7273, 0.9584, 0.5474], ["O", 0.4048, 0.1229, 0.9127], ["O", 0.3555, 0.77, 0.8677], ["O", 0.391, 0.7553, 0.7148], ["O", 0.3098, 0.2618, 0.7479], ["O", 0.2536, 0.5476, 0.9462], ["Zr", 0.8907, 0.7164, 0.7975], ["Zr", 0.6666, 0.2677, 0.8374], ["O", 0.5207, 0.9492, 0.8626], ["Zr", 0.0354, 0.8885, 0.611], ["O", 0.5831, 0.6489, 0.4963], ["O", 0.5408, 0.9046, 0.5435], ["O", 0.9202, 0.214, 0.9387], ["O", 0.4058, 0.9181, 0.6579], ["O", 0.4098, 0.4443, 0.8922], ["Zr", 0.1201, 0.531, 0.8176], ["Hf", 0.2125, 0.1026, 0.5647], ["O", 0.1359, 0.7535, 0.5941], ["O", 0.3028, 0.9473, 0.9504], ["O", 0.1188, 0.9116, 0.6623], ["O", 0.9803, 0.907, 0.9578], ["Zr", 0.2128, 0.5154, 0.6568], ["O", 0.3142, 0.9892, 0.7256], ["O", 0.7893, 0.0403, 0.9451], ["Zr", 0.56, 0.1747, 0.7491], ["Zr", 0.4294, 0.9683, 0.5908], ["Zr", 0.359, 0.6076, 0.8925], ["O", 0.2926, 0.3667, 0.6601], ["O", 0.0975, 0.1595, 0.7995], ["O", 0.8334, 0.3829, 0.6873]]}, "definitions": "The barrier for holes is the channel's valence edge less the insulator's, and that for electrons is the insulator's conduction edge less the channel's. By our own rule, the glass's valence edge passes over one filled level for every 20 anions, which in oxides usually puts it 0.2 to 0.7 eV under the highest, and with nitrogen can put it further. Its conduction edge passes over up to as many empty levels that are spread over fewer than ten atoms.", "run_times": ["r²SCAN and HSE06 on the channel's crystal in our DFT code (8 atoms): 52 s on 16 vCPUs (AMD EPYC).", "melt, quench and vibrations of the glass with PET-MAD, 6 runs (105 atoms): 776 to 2,480 s each on 4 vCPUs (AMD EPYC, Intel Xeon).", "r²SCAN relaxation of the glass in our DFT code, 6 runs (105 atoms): 126 to 591 s each on 16 vCPUs (AMD EPYC, Intel Xeon).", "levels of the glass in our DFT code, once with HSE06 and twice with dielectric-dependent PBE0, 6 runs (105 atoms): 230 to 538 s each on 16 vCPUs (AMD EPYC, Intel Xeon).", "melt and quench of the insulator on the channel with PET-MAD, 10 runs (250 atoms): 624 to 1,853 s each on 16 vCPUs (AMD EPYC, Intel Xeon).", "r²SCAN relaxation of the stack in our DFT code, 10 runs (250 atoms): 372 to 615 s each on 16 vCPUs (AMD EPYC, Intel Xeon)."]}